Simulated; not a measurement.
{"material": "Al₀.₁₈₇₅Ga₀.₈₁₂₅N/In₀.₁₂₅Al₀.₄₃₇₅Ga₀.₄₃₇₅N on GaN(0001)", "family": "junctions of wurtzite nitrides and oxides", "design": {"substrate": "GaN", "face": "0001", "first": "Al0.1875Ga0.8125N", "second": "In0.125Al0.4375Ga0.4375N"}, "junction": "Al₀.₁₈₇₅Ga₀.₈₁₂₅N/In₀.₁₂₅Al₀.₄₃₇₅Ga₀.₄₃₇₅N on GaN(0001)", "substrate": "GaN", "face": "0001", "method": "VASP. Each layer is strained to the substrate's lattice and relaxed in r²SCAN+rVV10. Its band edges are HSE06's, plus the shift that spin–orbit coupling gives the valence edge in r²SCAN. A superlattice of the two, relaxed in r²SCAN, lines them up. An alloy's conduction edge is the centre of its lowest unfolded valley.", "check_against_measurements": {"summary": "Against ten measured wurtzite junctions, all with GaN or ZnO as one side, changes in the barrier for holes were worse than predicting none. That comes from ScAlN on GaN, which missed a second-hand value (Jin et al., 2020, as quoted by Lonergan et al., 2026) by 0.79 eV. Our DFT code gives the same barrier within 0.01, and the cause is unchecked. Scandium was left out of these rules after that was seen. The other nine missed by 0.07 on average, where their measured barriers average only 0.11 and none is over 0.25, so they miss the bar too. Of four barriers for electrons, two came out at about half the measured value, and one at over twice it. Larger barriers are unchecked, and the gaps weren't scored.", "properties": {"barrier for electrons": {"bar": "missed, with only four measured junctions against the six needed, which were 0.18 eV off on barriers that average 0.33", "least_change_taken_as_resolved": "0.35 eV"}, "barrier for holes": {"bar": "missed, with an error in a change of 0.25 eV, or 0.09 without one junction with scandium, where predicting no change has 0.17 and the bar is half of that", "least_change_taken_as_resolved": "0.35 eV"}}, "failed": {"barrier for holes, counting one junction with scandium, which was then left out of the family": "an error in a change of 0.25 eV, against a bar of 0.09 and 0.17 for predicting no change"}}, "limits": "The atoms are at rest and the interfaces abrupt. Each layer is taken as coherent and uniform, whether or not it could be grown so. This method's gaps are mostly too small, by up to about 0.3 eV in cubic III–V compounds, 0.5 in cubic II–VI ones and 0.9 in ZnO, so it can close a narrow gap that is really open. On this polar face the layers' polarisation gives them fields. The barriers are the steps at the interfaces, without those. An alloy's small cell can split its top valence bands without any strain, which lifts its valence edge. The small cell also mixes the valleys, so the conduction edge can lie 0.3 eV above the cell's lowest level, and is then uncertain by about 0.1. The line-up is the mean over two cuts of the alloy's cell, of which the first is shown.", "definition": "A barrier is the step in energy that a carrier meets in passing from the first layer into the second, as the mean of the superlattice's two interfaces. For electrons it is the second layer's conduction edge less the first's, and for holes the first layer's valence edge less the second's.", "barriers_eV": {"HSE06": {"electrons": -0.082, "holes": 0.059}, "HSE06 with spin–orbit coupling": {"electrons": -0.082, "holes": 0.057}}, "alignment_as_calculated": "of type II, with electrons in the second layer and holes in the first, whose edges lie 3.49 eV apart, though its smaller barrier is near enough to zero for the method's error to change the type", "fields_along_0001_in_the_superlattices_layers_MV_per_cm": [0.4, 0.2], "first_layer": {"material": "Al0.1875Ga0.8125N", "cell": "one special quasirandom structure of 32 atoms", "unstrained_a_by_Vegards_law_A": 3.167, "mean_strain_in_plane_percent": 0.47, "strain_along_growth_axis_percent": -0.15, "mean_tensile_stress_in_plane_GPa": 2.3, "mean_bond_lengths_A": {"Al–N": 1.901, "Ga–N": 1.951}, "band_gap_eV": {"HSE06": 3.575, "HSE06 with spin–orbit coupling": 3.572}, "HSE06_valleys_above_conduction_edge_eV": {"Γ": [0.0], "U": [1.95, 1.97, 1.95], "K": [2.77], "M": [2.78, 2.81, 2.78]}, "r2SCAN_splitting_of_top_two_valence_bands_by_strain_and_the_cells_low_symmetry_eV": 0.005, "structure_before_relaxing": {"cell_A": [[6.364, 0.0, 0.0], [-3.182, 5.511, 0.0], [0.0, 0.0, 10.255]], "symbols": ["Al", "N", "Ga", "N", "Ga", "N", "Ga", "N", "Ga", "N", "Ga", "N", "Ga", "N", "Ga", "N", "Al", "N", "Ga", "N", "Ga", "N", "Ga", "N", "Ga", "N", "Al", "N", "Ga", "N", "Ga", "N"], "positions_A": [[0.0, 1.837, 1.282], [0.0, 1.837, 3.205], [1.591, 0.919, 3.846], [1.591, 0.919, 0.641], [0.0, 1.837, 6.409], [0.0, 1.837, 8.332], [1.591, 0.919, 8.973], [1.591, 0.919, 5.768], [-1.591, 4.593, 1.282], [-1.591, 4.593, 3.205], [0.0, 3.674, 3.846], [0.0, 3.674, 0.641], [-1.591, 4.593, 6.409], [-1.591, 4.593, 8.332], [0.0, 3.674, 8.973], [0.0, 3.674, 5.768], [3.182, 1.837, 1.282], [3.182, 1.837, 3.205], [4.773, 0.919, 3.846], [4.773, 0.919, 0.641], [3.182, 1.837, 6.409], [3.182, 1.837, 8.332], [4.773, 0.919, 8.973], [4.773, 0.919, 5.768], [1.591, 4.593, 1.282], [1.591, 4.593, 3.205], [3.182, 3.674, 3.846], [3.182, 3.674, 0.641], [1.591, 4.593, 6.409], [1.591, 4.593, 8.332], [3.182, 3.674, 8.973], [3.182, 3.674, 5.768]]}, "structure_after_relaxing": {"cell_A": [[6.364, 0.0, 0.0], [-3.182, 5.511, 0.0], [0.0, 0.0, 10.269]], "symbols": ["Al", "N", "Ga", "N", "Ga", "N", "Ga", "N", "Ga", "N", "Ga", "N", "Ga", "N", "Ga", "N", "Al", "N", "Ga", "N", "Ga", "N", "Ga", "N", "Ga", "N", "Al", "N", "Ga", "N", "Ga", "N"], "positions_A": [[-0.0, 1.835, 1.272], [-0.0, 1.837, 3.161], [1.592, 0.925, 3.822], [1.594, 0.958, 0.695], [0.0, 1.835, 6.41], [-0.0, 1.834, 8.36], [1.593, 0.921, 8.998], [1.591, 0.921, 5.773], [-1.593, 4.591, 1.283], [-1.626, 4.573, 3.236], [-0.0, 3.668, 3.833], [0.0, 3.636, 0.672], [-1.598, 4.591, 6.399], [-1.593, 4.596, 8.357], [-0.0, 3.674, 8.986], [0.0, 3.672, 5.783], [3.182, 1.838, 1.283], [3.182, 1.879, 3.182], [4.772, 0.925, 3.822], [4.77, 0.958, 0.695], [3.182, 1.842, 6.401], [3.182, 1.837, 8.351], [4.771, 0.921, 8.998], [4.773, 0.921, 5.773], [1.593, 4.591, 1.283], [1.626, 4.573, 3.236], [3.182, 3.668, 3.828], [3.182, 3.633, 0.667], [1.598, 4.591, 6.399], [1.593, 4.596, 8.357], [3.182, 3.672, 8.988], [3.182, 3.671, 5.726]]}}, "second_layer": {"material": "In0.125Al0.4375Ga0.4375N", "cell": "one special quasirandom structure of 32 atoms", "unstrained_a_by_Vegards_law_A": 3.192, "mean_strain_in_plane_percent": -0.31, "strain_along_growth_axis_percent": 0.36, "mean_tensile_stress_in_plane_GPa": -1.1, "mean_bond_lengths_A": {"Al–N": 1.901, "Ga–N": 1.953, "In–N": 2.096}, "band_gap_eV": {"HSE06": 3.553, "HSE06 with spin–orbit coupling": 3.548}, "HSE06_valleys_above_conduction_edge_eV": {"Γ": [0.0], "U": [1.9, 1.91, 1.92], "K": [2.51], "M": [2.79, 2.77, 2.76]}, "r2SCAN_splitting_of_top_two_valence_bands_by_strain_and_the_cells_low_symmetry_eV": 0.024, "structure_before_relaxing": {"cell_A": [[6.364, 0.0, 0.0], [-3.182, 5.511, 0.0], [0.0, 0.0, 10.329]], "symbols": ["Al", "N", "In", "N", "Ga", "N", "Al", "N", "In", "N", "Al", "N", "Ga", "N", "Ga", "N", "Al", "N", "Ga", "N", "Ga", "N", "Al", "N", "Ga", "N", "Ga", "N", "Al", "N", "Al", "N"], "positions_A": [[0.0, 1.837, 1.291], [0.0, 1.837, 3.228], [1.591, 0.919, 3.874], [1.591, 0.919, 0.646], [0.0, 1.837, 6.456], [0.0, 1.837, 8.393], [1.591, 0.919, 9.038], [1.591, 0.919, 5.81], [-1.591, 4.593, 1.291], [-1.591, 4.593, 3.228], [0.0, 3.674, 3.874], [0.0, 3.674, 0.646], [-1.591, 4.593, 6.456], [-1.591, 4.593, 8.393], [0.0, 3.674, 9.038], [0.0, 3.674, 5.81], [3.182, 1.837, 1.291], [3.182, 1.837, 3.228], [4.773, 0.919, 3.874], [4.773, 0.919, 0.646], [3.182, 1.837, 6.456], [3.182, 1.837, 8.393], [4.773, 0.919, 9.038], [4.773, 0.919, 5.81], [1.591, 4.593, 1.291], [1.591, 4.593, 3.228], [3.182, 3.674, 3.874], [3.182, 3.674, 0.646], [1.591, 4.593, 6.456], [1.591, 4.593, 8.393], [3.182, 3.674, 9.038], [3.182, 3.674, 5.81]]}, "structure_after_relaxing": {"cell_A": [[6.364, 0.0, 0.0], [-3.182, 5.511, 0.0], [0.0, 0.0, 10.347]], "symbols": ["Al", "N", "In", "N", "Ga", "N", "Al", "N", "In", "N", "Al", "N", "Ga", "N", "Ga", "N", "Al", "N", "Ga", "N", "Ga", "N", "Al", "N", "Ga", "N", "Ga", "N", "Al", "N", "Al", "N"], "positions_A": [[-0.006, 1.848, 1.227], [-0.09, 1.94, 3.129], [1.596, 0.965, 3.911], [1.584, 1.059, 0.587], [-0.022, 1.835, 6.518], [-0.018, 1.797, 8.459], [1.588, 0.939, 9.034], [1.598, 0.918, 6.018], [-1.603, 4.58, 1.27], [-1.559, 4.471, 3.38], [0.006, 3.655, 3.902], [0.101, 3.591, 0.593], [-1.583, 4.564, 6.512], [-1.624, 4.606, 8.485], [0.026, 3.674, 9.022], [0.046, 3.674, 5.826], [3.182, 1.852, 1.196], [3.278, 1.903, 3.089], [4.773, 0.938, 3.834], [4.775, 0.946, 0.617], [3.21, 1.832, 6.537], [3.199, 1.834, 8.487], [4.774, 0.91, 9.056], [4.773, 0.88, 5.82], [1.592, 4.586, 1.274], [1.556, 4.57, 3.256], [3.173, 3.654, 3.91], [3.072, 3.595, 0.536], [1.59, 4.594, 6.463], [1.625, 4.629, 8.367], [3.156, 3.672, 9.014], [3.145, 3.673, 5.879]]}}, "superlattice_before_relaxing": {"cell_A": [[6.364, 0.0, 0.0], [-3.182, 5.511, 0.0], [0.0, 0.0, 30.924]], "symbols": ["Al", "N", "Ga", "N", "Ga", "N", "Ga", "N", "Ga", "N", "Ga", "N", "Ga", "N", "Ga", "N", "Al", "N", "Ga", "N", "Ga", "N", "Ga", "N", "Ga", "N", "Al", "N", "Ga", "N", "Ga", "N", "Al", "N", "Ga", "N", "Ga", "N", "Ga", "N", "Al", "N", "Ga", "N", "Ga", "N", "Al", "N", "Al", "N", "In", "N", "Ga", "N", "Al", "N", "In", "N", "Al", "N", "Ga", "N", "Ga", "N", "Al", "N", "Ga", "N", "Ga", "N", "Al", "N", "Ga", "N", "Ga", "N", "Al", "N", "Al", "N", "Al", "N", "In", "N", "In", "N", "Al", "N", "Al", "N", "Ga", "N", "Ga", "N", "Ga", "N"], "positions_A": [[-0.0, 1.835, 1.272], [-0.0, 1.837, 3.161], [1.592, 0.925, 3.822], [1.594, 0.958, 0.695], [0.0, 1.835, 6.41], [-0.0, 1.834, 8.36], [1.593, 0.921, 8.998], [1.591, 0.921, 5.773], [-1.593, 4.591, 1.283], [-1.626, 4.573, 3.236], [-0.0, 3.668, 3.833], [0.0, 3.636, 0.672], [-1.598, 4.591, 6.399], [-1.593, 4.596, 8.357], [-0.0, 3.674, 8.986], [-0.0, 3.672, 5.783], [3.182, 1.838, 1.283], [3.182, 1.879, 3.182], [4.772, 0.925, 3.822], [4.77, 0.958, 0.695], [3.182, 1.842, 6.401], [3.182, 1.837, 8.351], [4.771, 0.921, 8.998], [4.773, 0.921, 5.773], [1.593, 4.591, 1.283], [1.626, 4.573, 3.236], [3.182, 3.668, 3.828], [3.182, 3.633, 0.667], [1.598, 4.591, 6.399], [1.593, 4.596, 8.357], [3.182, 3.672, 8.988], [3.182, 3.671, 5.726], [-0.0, 1.835, 11.54], [-0.0, 1.837, 13.43], [1.592, 0.925, 14.09], [1.594, 0.958, 10.963], [-1.593, 4.591, 11.552], [-1.626, 4.573, 13.505], [-0.0, 3.668, 14.102], [0.0, 3.636, 10.941], [3.182, 1.838, 11.552], [3.182, 1.879, 13.45], [4.772, 0.925, 14.09], [4.77, 0.958, 10.963], [1.593, 4.591, 11.552], [1.626, 4.573, 13.505], [3.182, 3.668, 14.097], [3.182, 3.633, 10.936], [-0.006, 1.848, 16.63], [-0.09, 1.94, 18.532], [1.596, 0.965, 19.314], [1.584, 1.059, 15.99], [-0.022, 1.835, 21.921], [-0.018, 1.797, 23.862], [1.588, 0.939, 24.437], [1.598, 0.918, 21.421], [-1.603, 4.58, 16.673], [-1.559, 4.471, 18.783], [0.006, 3.655, 19.305], [0.101, 3.591, 15.996], [-1.583, 4.564, 21.915], [-1.624, 4.606, 23.888], [0.026, 3.674, 24.425], [0.046, 3.674, 21.229], [3.182, 1.852, 16.599], [3.278, 1.903, 18.492], [4.773, 0.938, 19.237], [4.775, 0.946, 16.02], [3.21, 1.832, 21.94], [3.199, 1.834, 23.89], [4.774, 0.91, 24.459], [4.773, 0.88, 21.223], [1.592, 4.586, 16.677], [1.556, 4.57, 18.659], [3.173, 3.654, 19.313], [3.072, 3.595, 15.939], [1.59, 4.594, 21.866], [1.625, 4.629, 23.77], [3.156, 3.672, 24.417], [3.145, 3.673, 21.282], [-0.006, 1.848, 26.977], [-0.09, 1.94, 28.88], [1.596, 0.965, 29.662], [1.584, 1.059, 26.337], [-1.603, 4.58, 27.02], [-1.559, 4.471, 29.13], [0.006, 3.655, 29.653], [0.101, 3.591, 26.344], [3.182, 1.852, 26.946], [3.278, 1.903, 28.84], [4.773, 0.938, 29.585], [4.775, 0.946, 26.367], [1.592, 4.586, 27.024], [1.556, 4.57, 29.007], [3.173, 3.654, 29.661], [3.072, 3.595, 26.286]]}, "superlattice_after_relaxing": {"cell_A": [[6.364, 0.0, 0.0], [-3.182, 5.511, 0.0], [0.0, 0.0, 30.924]], "symbols": ["Al", "N", "Ga", "N", "Ga", "N", "Ga", "N", "Ga", "N", "Ga", "N", "Ga", "N", "Ga", "N", "Al", "N", "Ga", "N", "Ga", "N", "Ga", "N", "Ga", "N", "Al", "N", "Ga", "N", "Ga", "N", "Al", "N", "Ga", "N", "Ga", "N", "Ga", "N", "Al", "N", "Ga", "N", "Ga", "N", "Al", "N", "Al", "N", "In", "N", "Ga", "N", "Al", "N", "In", "N", "Al", "N", "Ga", "N", "Ga", "N", "Al", "N", "Ga", "N", "Ga", "N", "Al", "N", "Ga", "N", "Ga", "N", "Al", "N", "Al", "N", "Al", "N", "In", "N", "In", "N", "Al", "N", "Al", "N", "Ga", "N", "Ga", "N", "Ga", "N"], "positions_A": [[-0.011, 1.834, 1.301], [-0.014, 1.84, 3.181], [1.591, 0.919, 3.806], [1.597, 0.952, 0.848], [0.003, 1.834, 6.411], [0.001, 1.838, 8.36], [1.592, 0.923, 8.997], [1.589, 0.919, 5.763], [-1.583, 4.553, 1.283], [-1.622, 4.556, 3.237], [0.002, 3.668, 3.845], [0.015, 3.607, 0.612], [-1.599, 4.593, 6.396], [-1.595, 4.599, 8.353], [-0.004, 3.678, 8.988], [0.002, 3.673, 5.791], [3.198, 1.831, 1.321], [3.196, 1.878, 3.206], [4.774, 0.915, 3.841], [4.772, 0.958, 0.655], [3.178, 1.842, 6.394], [3.178, 1.841, 8.346], [4.768, 0.926, 8.989], [4.773, 0.917, 5.786], [1.59, 4.583, 1.263], [1.625, 4.569, 3.225], [3.182, 3.666, 3.833], [3.174, 3.607, 0.661], [1.598, 4.589, 6.409], [1.592, 4.596, 8.363], [3.183, 3.674, 8.99], [3.179, 3.674, 5.727], [-0.004, 1.836, 11.527], [-0.007, 1.833, 13.409], [1.587, 0.953, 14.097], [1.592, 0.962, 10.959], [-1.596, 4.601, 11.565], [-1.629, 4.584, 13.528], [0.017, 3.663, 14.067], [-0.005, 3.642, 10.942], [3.182, 1.84, 11.541], [3.184, 1.876, 13.433], [4.772, 0.928, 14.097], [4.768, 0.966, 10.947], [1.592, 4.604, 11.535], [1.625, 4.59, 13.478], [3.16, 3.663, 14.07], [3.184, 3.638, 10.938], [-0.009, 1.855, 16.66], [-0.092, 1.946, 18.554], [1.595, 0.965, 19.318], [1.585, 1.066, 16.055], [-0.021, 1.836, 21.919], [-0.017, 1.798, 23.857], [1.589, 0.94, 24.428], [1.599, 0.919, 21.424], [-1.601, 4.572, 16.678], [-1.558, 4.472, 18.789], [0.006, 3.66, 19.316], [0.096, 3.582, 15.991], [-1.583, 4.565, 21.914], [-1.624, 4.607, 23.885], [0.027, 3.674, 24.42], [0.047, 3.677, 21.234], [3.185, 1.858, 16.634], [3.28, 1.908, 18.517], [4.773, 0.936, 19.249], [4.774, 0.955, 16.069], [3.21, 1.833, 21.942], [3.199, 1.835, 23.888], [4.775, 0.91, 24.449], [4.773, 0.879, 21.23], [1.591, 4.578, 16.671], [1.554, 4.57, 18.66], [3.172, 3.66, 19.321], [3.078, 3.584, 15.94], [1.591, 4.594, 21.869], [1.626, 4.629, 23.767], [3.156, 3.673, 24.413], [3.144, 3.676, 21.287], [-0.005, 1.847, 26.96], [-0.088, 1.935, 28.857], [1.597, 0.968, 29.652], [1.585, 1.062, 26.323], [-1.602, 4.585, 27.005], [-1.557, 4.477, 29.113], [0.005, 3.649, 29.625], [0.102, 3.592, 26.336], [3.183, 1.851, 26.929], [3.279, 1.897, 28.817], [4.774, 0.944, 29.576], [4.776, 0.947, 26.353], [1.592, 4.59, 27.011], [1.555, 4.575, 28.997], [3.175, 3.649, 29.63], [3.072, 3.596, 26.279]]}, "run_times": ["r²SCAN+rVV10 relaxation of a strained layer in VASP, 2 runs (32 atoms): 1,102 to 2,095 s each on 16 vCPUs (AMD EPYC, Intel Xeon).", "r²SCAN and HSE06 levels of a strained layer in VASP, 2 runs (32 atoms): 1,476 to 1,889 s each on 16 vCPUs (AMD EPYC).", "r²SCAN levels of a strained layer, without and with spin–orbit coupling, in VASP, 2 runs (32 atoms): 968 to 1,299 s each on 16 vCPUs (Intel Xeon).", "r²SCAN relaxation of the superlattice in VASP, 2 runs (96 atoms): 1,073 to 1,404 s each on 60 vCPUs (Intel Xeon)."]}